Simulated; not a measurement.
{"formula": "LiInSe2", "space_group": "Pna2_1", "property": "infrared spectrum", "method": {"name": "r²SCAN+rVV10, from the harmonic vibrations at Γ and the Born charges, with the response to a field in r²SCAN", "program": "dft", "known_error": "In our tests of r²SCAN on 200 measured infrared and Raman lines of 41 crystals, half of the frequencies were within 1.6% and nine in ten within 7%, soft ones worst, but no intensity was compared with a measurement."}, "notes": ["By symmetry, the optical modes are 12A2, seen in Raman spectra alone; and 11A1 + 11B1 + 11B2, seen in both Raman and infrared spectra.", "Only a few kinds of bond are examined in naming a mode's motion, so it may also stretch others.", "The lines are at their harmonic, transverse frequencies. Stability away from Γ wasn't calculated. Intensities are areas, averaged over directions and for a mole of the formula as it's written. A relative one has the largest as 100, and is null where symmetry forbids the line. Brackets give the direction of the field that is absorbed. Only the main shares of the kinetic energy are given.", "The remaining notes are on the crystal's structure and ground state.", "The gap in r²SCAN+rVV10 is typically 20 to 30% too narrow, by our tests."], "caution": "Some of these results are doubtful; see the notes after them.", "structure": {"cell": {"a": 7.22, "b": 8.419, "c": 6.824}, "sites": [["Li", "4a", 0.0872, 0.1233, 0], ["In", "4a", 0.0802, 0.6257, 0.0019], ["Se", "4a", 0.0811, 0.6307, 0.3823], ["Se", "4a", 0.0824, 0.121, 0.3722]], "relaxed_in": "r²SCAN+rVV10", "starting_structure": "a calculated one from the Materials Project"}, "values": {"infrared_active_lines": 33, "strongest_line_cm-1": 332, "its_intensity_km_per_mol": 169, "total_intensity_km_per_mol": 911, "highest_polar_longitudinal_frequency_cm-1": 369, "lines": [{"frequency_cm-1": 42, "symmetry": "A2", "relative_intensity": null, "raman_active": true, "kinetic_energy": "Se 56%, In 42%"}, {"frequency_cm-1": 42, "symmetry": "A1 (∥ c)", "relative_intensity": 0, "raman_active": true, "kinetic_energy": "In 50%, Se 48%"}, {"frequency_cm-1": 44, "symmetry": "B1 (∥ a)", "relative_intensity": 0, "raman_active": true, "kinetic_energy": "Se 56%, In 42%"}, {"frequency_cm-1": 54, "symmetry": "A2", "relative_intensity": null, "raman_active": true, "kinetic_energy": "In 61%, Se 39%"}, {"frequency_cm-1": 62, "symmetry": "A1 (∥ c)", "relative_intensity": 0, "raman_active": true, "kinetic_energy": "Se 58%, In 38%"}, {"frequency_cm-1": 69, "symmetry": "B1 (∥ a)", "relative_intensity": 0, "raman_active": true, "kinetic_energy": "Se 57%, In 40%"}, {"frequency_cm-1": 70, "symmetry": "A1 (∥ c)", "relative_intensity": 0, "raman_active": true, "kinetic_energy": "Se 79%, In 15%"}, {"frequency_cm-1": 71, "symmetry": "B2 (∥ b)", "relative_intensity": 0, "raman_active": true, "kinetic_energy": "Se 58%, In 38%"}, {"frequency_cm-1": 78, "symmetry": "A2", "relative_intensity": null, "raman_active": true, "kinetic_energy": "Se 83%"}, {"frequency_cm-1": 81, "symmetry": "B1 (∥ a)", "relative_intensity": 7, "raman_active": true, "kinetic_energy": "Se 67%, In 29%"}, {"frequency_cm-1": 82, "symmetry": "B2 (∥ b)", "relative_intensity": 0, "raman_active": true, "kinetic_energy": "In 64%, Se 35%"}, {"frequency_cm-1": 86, "symmetry": "A1 (∥ c)", "relative_intensity": 6, "raman_active": true, "kinetic_energy": "Se 62%, In 34%"}, {"frequency_cm-1": 89, "symmetry": "A2", "relative_intensity": null, "raman_active": true, "kinetic_energy": "Se 59%, In 37%"}, {"frequency_cm-1": 90, "symmetry": "B2 (∥ b)", "relative_intensity": 1, "raman_active": true, "kinetic_energy": "Se 72%, In 22%"}, {"frequency_cm-1": 102, "symmetry": "A2", "relative_intensity": null, "raman_active": true, "kinetic_energy": "Se 77%, In 21%"}, {"frequency_cm-1": 111, "symmetry": "B1 (∥ a)", "relative_intensity": 0, "raman_active": true, "kinetic_energy": "Se 81%, In 17%"}, {"frequency_cm-1": 119, "symmetry": "B2 (∥ b)", "relative_intensity": 0, "raman_active": true, "kinetic_energy": "Se 98%"}, {"frequency_cm-1": 160, "symmetry": "A1 (∥ c)", "relative_intensity": 0, "raman_active": true, "kinetic_energy": "Se 100%"}, {"frequency_cm-1": 161, "symmetry": "A2", "relative_intensity": null, "raman_active": true, "kinetic_energy": "Se 88%", "motion": "stretches In–Se"}, {"frequency_cm-1": 173, "symmetry": "B1 (∥ a)", "relative_intensity": 1, "raman_active": true, "kinetic_energy": "Se 87%", "motion": "stretches In–Se"}, {"frequency_cm-1": 190, "symmetry": "B2 (∥ b)", "relative_intensity": 0, "raman_active": true, "kinetic_energy": "Se 97%", "motion": "stretches In–Se"}, {"frequency_cm-1": 198, "symmetry": "A1 (∥ c)", "relative_intensity": 46, "raman_active": true, "kinetic_energy": "In 52%, Se 47%", "motion": "stretches In–Se"}, {"frequency_cm-1": 202, "symmetry": "B2 (∥ b)", "relative_intensity": 24, "raman_active": true, "kinetic_energy": "Se 50%, In 49%", "motion": "stretches In–Se"}, {"frequency_cm-1": 205, "symmetry": "B2 (∥ b)", "relative_intensity": 30, "raman_active": true, "kinetic_energy": "Se 50%, In 49%", "motion": "stretches In–Se"}, {"frequency_cm-1": 205, "symmetry": "A1 (∥ c)", "relative_intensity": 5, "raman_active": true, "kinetic_energy": "Se 66%, In 34%", "motion": "stretches In–Se"}, {"frequency_cm-1": 208, "symmetry": "B1 (∥ a)", "relative_intensity": 63, "raman_active": true, "kinetic_energy": "Se 67%, In 33%", "motion": "stretches In–Se"}, {"frequency_cm-1": 208, "symmetry": "A2", "relative_intensity": null, "raman_active": true, "kinetic_energy": "Se 53%, In 47%", "motion": "stretches In–Se"}, {"frequency_cm-1": 210, "symmetry": "B1 (∥ a)", "relative_intensity": 0, "raman_active": true, "kinetic_energy": "Se 57%, In 43%", "motion": "stretches In–Se"}, {"frequency_cm-1": 211, "symmetry": "A2", "relative_intensity": null, "raman_active": true, "kinetic_energy": "Se 65%, In 34%", "motion": "stretches In–Se"}, {"frequency_cm-1": 212, "symmetry": "B2 (∥ b)", "relative_intensity": 11, "raman_active": true, "kinetic_energy": "Se 69%, In 31%", "motion": "stretches In–Se"}, {"frequency_cm-1": 214, "symmetry": "A1 (∥ c)", "relative_intensity": 24, "raman_active": true, "kinetic_energy": "Se 66%, In 34%", "motion": "stretches In–Se"}, {"frequency_cm-1": 216, "symmetry": "A2", "relative_intensity": null, "raman_active": true, "kinetic_energy": "Se 64%, In 36%", "motion": "stretches In–Se"}, {"frequency_cm-1": 217, "symmetry": "B1 (∥ a)", "relative_intensity": 5, "raman_active": true, "kinetic_energy": "Se 57%, In 42%", "motion": "stretches In–Se"}, {"frequency_cm-1": 324, "symmetry": "A1 (∥ c)", "relative_intensity": 7, "raman_active": true, "kinetic_energy": "Li 94%", "motion": "stretches Li–Se"}, {"frequency_cm-1": 326, "symmetry": "A2", "relative_intensity": null, "raman_active": true, "kinetic_energy": "Li 93%", "motion": "stretches Li–Se"}, {"frequency_cm-1": 327, "symmetry": "B2 (∥ b)", "relative_intensity": 46, "raman_active": true, "kinetic_energy": "Li 96%", "motion": "stretches Li–Se"}, {"frequency_cm-1": 332, "symmetry": "A1 (∥ c)", "relative_intensity": 100, "raman_active": true, "kinetic_energy": "Li 95%", "motion": "stretches Li–Se"}, {"frequency_cm-1": 333, "symmetry": "A2", "relative_intensity": null, "raman_active": true, "kinetic_energy": "Li 94%", "motion": "stretches Li–Se"}, {"frequency_cm-1": 334, "symmetry": "B1 (∥ a)", "relative_intensity": 10, "raman_active": true, "kinetic_energy": "Li 95%", "motion": "stretches Li–Se"}, {"frequency_cm-1": 336, "symmetry": "B2 (∥ b)", "relative_intensity": 55, "raman_active": true, "kinetic_energy": "Li 92%", "motion": "stretches Li–Se"}, {"frequency_cm-1": 341, "symmetry": "B1 (∥ a)", "relative_intensity": 3, "raman_active": true, "kinetic_energy": "Li 96%", "motion": "stretches Li–Se"}, {"frequency_cm-1": 347, "symmetry": "A1 (∥ c)", "relative_intensity": 0, "raman_active": true, "kinetic_energy": "Li 93%", "motion": "stretches Li–Se"}, {"frequency_cm-1": 347, "symmetry": "B1 (∥ a)", "relative_intensity": 81, "raman_active": true, "kinetic_energy": "Li 93%", "motion": "stretches Li–Se"}, {"frequency_cm-1": 351, "symmetry": "B2 (∥ b)", "relative_intensity": 8, "raman_active": true, "kinetic_energy": "Li 96%", "motion": "stretches Li–Se"}, {"frequency_cm-1": 358, "symmetry": "A2", "relative_intensity": null, "raman_active": true, "kinetic_energy": "Li 96%", "motion": "stretches Li–Se"}]}, "ground_state": {"method": "r²SCAN+rVV10", "program": "dft", "energy_above_hull_meV_per_atom": 0, "magnetic_order": "none"}, "notes_on_the_results": {"notes": ["The second strongest line, at 347 cm⁻¹, is 81% as strong as the strongest, so a small error could make them change places.", "The Born charges, as means over directions and each element's atoms, are 1.01 for Li, 2.73 for In and −1.87 for Se. A line's dipole needn't follow from the mean Born charges, since their principal values run from −2.46 to −1.43 for Se."]}, "run_times": {"this_property": ["r²SCAN+rVV10 finite-difference Γ-point phonons with their ground state (16 atoms, 36 k-points): 8.9 min on 4 vCPUs (Intel Xeon 6975P-C).", "r²SCAN DFPT permittivity and Born charges with their ground state (16 atoms, 36 k-points, further k-points of its own for the field's response): 3.3 min on 4 vCPUs (Intel Xeon 6975P-C).", "Together these used 49 vCPU-minutes."]}}